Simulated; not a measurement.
{"formula": "Mo3Si", "space_group": "Pm-3n", "property": "the elastic constants, and the bulk, shear and Young's moduli, in a hybrid", "method": {"name": "small strains in a hybrid, starting from the crystal as relaxed in PBE0", "program": "dft", "run_in": "PBE0", "as_run": ["The DFT code strained the relaxed crystal in PBE0. Its stresses are corrected for a coarse k-mesh by runs of r²SCAN. r²SCAN has next to no gap there, so that correction is rough. With unscreened exchange a metal's shear constants may be further off."], "in_general": "The crystal is strained slightly along each independent direction, in the hybrid that relaxed it and its own magnetic order. Each cell's atoms are relaxed on a coarse k-mesh, and r²SCAN's change of stress on a fine one corrects for that, except in a magnetic or correlated insulator, or where a strain nearly closes r²SCAN's gap. The moduli are Hill's means at 0 K. The DFT code relaxes the crystal and each strained cell's atoms, and gives the stresses. Our own scripts combine them and fit the constants.", "caveats": ["Those differ slightly, which adds to the error of any difference between the runs, and can by itself fail a check."]}, "caution": "Some of these results are doubtful; see the notes after them.", "structure": {"cell": {"a": 4.855}, "sites": [["Mo", "6c", 0.25, 0, 0.5], ["Si", "2a", 0, 0, 0]], "relaxed_in": "PBE0", "starting_structure": "a measured one from the Crystallography Open Database"}, "values": {"bulk_modulus_in_GPa": 279, "shear_modulus_in_GPa": 153, "Young's_modulus_in_GPa": 388}, "notes_on_the_results": {"notes": ["The DFT code strained the relaxed crystal in PBE0. Its stresses are corrected for a coarse k-mesh by runs of r²SCAN. r²SCAN has next to no gap there, so that correction is rough. With unscreened exchange a metal's shear constants may be further off.", "Elastic constants in GPa (atoms relaxed under strains of about 2%): C₁₁ = 534, C₁₂ = 152, C₄₄ = 132.", "A polycrystal, by Hill's mean: bulk modulus 279 GPa, shear modulus 153 GPa, Young's modulus 388 GPa, Poisson's ratio 0.27.", "With 128 k-points on the coarse mesh in place of 125, the bulk and shear moduli are 288 and 158 GPa, and single strains' stiffnesses move by up to 4%.", "Held at the hybrid's lattice and not its own, and with its atoms relaxed, r²SCAN gives a bulk modulus of 287 GPa and a shear modulus of 148 GPa."], "on_the_method": {"caveats": ["With 128 k-points on the coarse mesh in place of 125, the bulk and shear moduli are 288 and 158 GPa, and single strains' stiffnesses move by up to 4%."]}}, "run_times": {"this_calculation": ["r²SCAN relaxation in a fixed cell for the elastic constants, 3 runs (8 atoms, 14×14×14 k-mesh): from 20 s (1 step) to 59 s (4 steps) on 16 vCPUs, summing to 2.1 min.", "PBE0 relaxation in a fixed cell for the elastic constants, 2 runs (8 atoms, 5×5×5 k-mesh): 83 s (4 steps) and 2.4 min (5 steps) on 16 vCPUs (AMD EPYC).", "r²SCAN single point for the elastic constants, 4 runs (8 atoms): from 4 s (5×5×5 k-mesh) to 8 s (128 k-points) on 4 vCPUs, summing to 24 s.", "r²SCAN single point for the elastic constants, 2 runs (8 atoms, 14×14×14 k-mesh): 18 to 23 s each on 16 vCPUs (Intel Xeon).", "PBE0 single point for the elastic constants, 2 runs (8 atoms, 128 k-points): 44 to 57 s each on 16 vCPUs (Intel Xeon).", "Together these used 2.2 vCPU-hours."]}}